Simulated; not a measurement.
{"formula": "TiOsSi", "space_group": "Ima2", "property": "Mössbauer parameters", "of": {"nucleus": "189Os"}, "method": {"name": "r²SCAN", "program": "dft", "known_error": "These runs use's own PAW data, which differ from the ground state's."}, "notes": ["The parameters are for atoms at rest. Velocities are for the γ ray of 36.2 keV. The coupling is eQVzz, for the ground level's tabulated quadrupole moment Q of +860 mb (Stone, IAEA, INDC(NDS)-0833, 2021). A site's number counts its element's sites in the structure's order.", "The isomer shift is against a source of ¹⁸⁹Ir, from the density at the nucleus by a straight line that is fitted to the measured shifts of 5 sites. So few sites, none of them in an alloy, make the known error itself unsure, and three of them are complex ions, which we calculated in salts of our own choice. We haven't compared this nucleus's calculated couplings with measured ones.", "Spin–orbit coupling is left out, which can move the gradients at and beside Os. In our tests it moved some heavy elements' by next to nothing, and Bi's in Bi₂Se₃ by over half.", "Where the asymmetry is near 1, the signs and Vzz's axis say little."], "caution": "The crystal's structure or ground state is in some doubt; see the notes after the results.", "structure": {"cell": {"a": 7.091, "b": 11.164, "c": 6.471}, "sites": [["Ti", "4b", 0.25, 0.0035, 0], ["Ti", "4b", 0.25, 0.2241, 0.3521], ["Ti", "4b", 0.25, 0.6961, 0.8777], ["Os", "4a", 0, 0, 0.3287], ["Os", "8c", 0.0358, 0.6269, 0.2075], ["Si", "4b", 0.25, 0.0322, 0.5905], ["Si", "8c", 0.0072, 0.6673, 0.579]], "relaxed_in": "r²SCAN", "starting_structure": "a calculated one from the Materials Project"}, "values": {"sites": {"Os1": {"isomer_shift_mm_per_s": -0.17, "quadrupole_coupling_mm_per_s": 16.67, "Vzz_1e21_V_per_m2": 23.4, "asymmetry": 0.22, "Vzz_axis": "at 85° to its shortest bond (to Si)"}, "Os2": {"isomer_shift_mm_per_s": -0.17, "quadrupole_coupling_mm_per_s": -4.68, "Vzz_1e21_V_per_m2": -6.58, "asymmetry": 0.93, "Vzz_axis": "at 58° to its shortest bond (to Si)"}}, "mean_isomer_shift_mm_per_s": -0.17}, "ground_state": {"method": "r²SCAN", "program": "dft", "energy_above_hull_meV_per_atom": 0, "magnetic_order": "none"}, "notes_on_the_results": {"notes": ["By Löwdin's projections in the DFT code, Os1's d orbitals hold 7.18 electrons, and dxy + dx²−y² − (dxz + dyz)/2 − dz² is −0.13, with z along the axis of Vzz; Os2's d orbitals hold 7.17 electrons, and dxy + dx²−y² − (dxz + dyz)/2 − dz² is +0.06, with z along the axis of Vzz. These counts move charge from anions to cations, so they compare only between sites with like neighbours, and to about 0.03 electron. A positive imbalance makes Vzz more positive, but uneven p orbitals, which aren't counted, often outweigh it.", "The remaining notes are on the crystal's structure and ground state.", "Learned potentials relaxed some other structures of this formula and put them higher, and DFT didn't calculate them, so one may still be lower."]}, "run_times": {"this_property": ["r²SCAN single point with electric field gradients (18 atoms, 720 k-points): 2.7 min on 4 vCPUs (Intel Xeon).", "r²SCAN single point with electric field gradients on a coarser k-mesh as a check (18 atoms, 384 k-points): 2.0 min on 4 vCPUs (Intel Xeon).", "r²SCAN single point (18 atoms, 384 k-points): 35 s on 16 vCPUs (AMD EPYC).", "Together these used 28 vCPU-minutes."]}}